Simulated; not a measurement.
{"formula": "Fe3O4", "space_group": "Imma", "property": "Raman spectrum", "method": {"name": "harmonic modes at Γ, from force constants by displacements in r²SCAN+U", "program": "The DFT code, with our own scripts for the modes and their symmetries", "known_error": "In our tests on 11 magnets with a gap, ten of them with a U, half of 62 measured Raman lines were met within 1.2%, and nine in ten within 3.8%; none of those crystals had an imaginary mode at Γ."}, "notes": ["Only a few kinds of bond are examined in naming a mode's motion, so it may also stretch others.", "Scattering by magnons is left out.", "A negative frequency is an imaginary one.", "Wavevectors q are in the reciprocal axes of the conventional cell.", "The remaining notes are on the crystal's structure and ground state.", "In our tests on oxides, the gap in r²SCAN with a U missed measured ones by 0.5 eV on average, and was about as often too wide as too narrow.", "r²SCAN+U can choose the wrong magnetic order, or give one to a crystal that really has none.", "With a U, an order of the d orbitals can distort a crystal far more than it really does."], "values": {"lines_allowed_by_symmetry": 15, "strongest_line_cm-1": null, "strongest_line_percent_of_area": null, "strongest_line_efficiency_1e-9_per_cm_per_sr": null, "total_efficiency_1e-9_per_cm_per_sr": null, "lines": [{"frequency_cm-1": -288, "symmetry": "B1g", "kinetic_energy_and_motion": "O 100%"}, {"frequency_cm-1": -210, "symmetry": "B3g", "kinetic_energy_and_motion": "O 100%; stretches Fe–O"}, {"frequency_cm-1": 211, "symmetry": "B2g", "kinetic_energy_and_motion": "Fe 78%, O 22%"}, {"frequency_cm-1": 213, "symmetry": "Ag", "kinetic_energy_and_motion": "Fe 77%, O 23%"}, {"frequency_cm-1": 217, "symmetry": "B3g", "kinetic_energy_and_motion": "Fe 81%, O 19%"}, {"frequency_cm-1": 297, "symmetry": "B2g", "kinetic_energy_and_motion": "O 100%"}, {"frequency_cm-1": 313, "symmetry": "B1g", "kinetic_energy_and_motion": "O 100%"}, {"frequency_cm-1": 326, "symmetry": "Ag", "kinetic_energy_and_motion": "O 99%"}, {"frequency_cm-1": 420, "symmetry": "B3g", "kinetic_energy_and_motion": "O 82%, Fe 18%; stretches Fe–O"}, {"frequency_cm-1": 452, "symmetry": "B2g", "kinetic_energy_and_motion": "O 88%"}, {"frequency_cm-1": 455, "symmetry": "Ag", "kinetic_energy_and_motion": "O 89%"}, {"frequency_cm-1": 524, "symmetry": "B3g", "kinetic_energy_and_motion": "O 100%"}, {"frequency_cm-1": 544, "symmetry": "B2g", "kinetic_energy_and_motion": "O 90%; stretches Fe–O"}, {"frequency_cm-1": 571, "symmetry": "Ag", "kinetic_energy_and_motion": "O 90%; stretches Fe–O"}, {"frequency_cm-1": 680, "symmetry": "Ag", "kinetic_energy_and_motion": "O 100%; stretches Fe–O"}], "optical_modes_by_where_symmetry_allows_them": {"Raman": "5Ag + 2B1g + 4B2g + 4B3g", "infrared": "8B1u + 6B2u + 6B3u", "neither Raman nor infrared": "4Au"}}, "structure": {"cell": {"a": 5.914, "b": 5.979, "c": 8.506}, "sites": [["Fe", "4a", 0, 0, 0], ["Fe", "4c", 0.25, 0.25, 0.25], ["Fe", "4e", 0, 0.25, 0.6309], ["O", "8h", 0, 0.0041, 0.2382], ["O", "8i", 0.2358, 0.25, 0.9982]], "relaxed_in": "r²SCAN+U (U = 2.5 eV on Fe)", "starting_structure": "a measured one from the Crystallography Open Database"}, "measured": ["The measured highest Raman-active phonon that isn't an LO mode is 670 cm⁻¹, at 150 K, by Raman scattering, on a single crystal (Gasparov et al., arXiv:0907.1424, 2009).", "A measured frequency includes anharmonicity, which a harmonic one leaves out, and a mode that the measurement doesn't see can lie higher."], "ground_state": {"method": "r²SCAN+U", "program": "dft", "energy_above_hull_meV_per_atom": 0, "magnetic_order": "ferrimagnetic"}, "notes_on_the_results": {"notes": ["The lines' areas aren't calculated. The DFT code gives a magnet's only in a GGA, and in PBEsol without a U this one has no gap, or almost none.", "An imaginary frequency means that in r²SCAN+U the crystal would distort along that vibration. Moving the atoms along the vibration at 288i cm⁻¹ would lower the space group to C2/c.", "Its harmonic spectrum, by frozen waves, has a mode of 1025i cm⁻¹ at the zone-boundary point q = (0, 0, 1), so the crystal may distort at 0 K, and all of this is for the undistorted structure. With a Hubbard U, so large an imaginary mode, beside unusually noisy force constants, probably means that the electrons' calculated state is itself unstable, or nearly so, to an order of charges or orbitals that its cell or symmetry leaves out. It then doesn't show that the real crystal distorts. The numbers here are for that same state, and may be far off.", "The remaining notes are on the crystal's structure and ground state.", "The crystal's relaxation began in space group Fd-3m with 14 atoms in the primitive cell, and didn't keep that symmetry."]}, "run_times": {"this_property": ["r²SCAN+U finite-difference Γ-point phonons with their ground state (14 atoms, 245 k-points, spin-polarised): 16 min on 16 vCPUs (AMD EPYC).", "PBEsol single point (14 atoms, 72 k-points, spin-polarised): 8 s on 4 vCPUs (AMD EPYC).", "Together these used 4.4 vCPU-hours."]}}